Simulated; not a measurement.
{"formula": "C16H18N4O4", "space_group": "P-1", "property": "spin–orbit splittings at the band edges", "method": {"name": "r²SCAN with spin–orbit coupling", "program": "dft", "known_error": "In our tests on 11 semiconductors with no atom heavier than tellurium, r²SCAN's split-off energies were typically 5% under the measured ones (in Carrier and Wei, arXiv:cond-mat/0403409), while its gaps are usually too narrow, and its spin splittings have had only one test against measurement (Sakano et al., arXiv:1205.3005)."}, "notes": ["The bands, and so the gap, were made self-consistent with spin–orbit coupling, with no atom moved.", "The crystal has an inversion, which with time reversal keeps every level twofold, so no band's spins are split.", "Coordinates of k are in the reciprocal axes of the conventional cell."], "caution": "The crystal's structure or ground state is in some doubt; see the notes after the results.", "structure": {"cell": {"a": 5.083, "b": 6.973, "c": 11.291, "alpha": 99.08, "beta": 104.75, "gamma": 101.66}, "sites": [["C", "2i", 0.0606, 0.3612, 0.2069], ["C", "2i", 0.1838, 0.0613, 0.1787], ["C", "2i", 0.1988, 0.4298, 0.124], ["C", "2i", 0.2535, 0.1621, 0.6319], ["C", "2i", 0.3226, 0.1169, 0.0929], ["C", "2i", 0.328, 0.3051, 0.0644], ["C", "2i", 0.3959, 0.4547, 0.5324], ["C", "2i", 0.4293, 0.2512, 0.5559], ["H", "2i", 0.047, 0.5455, 0.7466], ["H", "2i", 0.1213, 0.9135, 0.6791], ["H", "2i", 0.172, 0.9156, 0.2025], ["H", "2i", 0.2017, 0.5785, 0.1064], ["H", "2i", 0.1805, 0.439, 0.4748], ["H", "2i", 0.3508, 0.7397, 0.3945], ["H", "2i", 0.3844, 0.1425, 0.4677], ["H", "2i", 0.4281, 0.3461, -0.0051], ["H", "2i", 0.4224, 0.5573, 0.6211], ["O", "2i", 0.145, 0.2569, 0.6978], ["O", "2i", 0.2341, 0.9676, 0.6227], ["N", "2i", 0.0535, 0.18, 0.233], ["N", "2i", 0.4392, 0.9726, 0.0388]], "relaxed_in": "r²SCAN+rVV10", "starting_structure": "a measured one from the Crystallography Open Database"}, "values": {"r²SCAN_gap_without_the_coupling_eV": 1.93, "r²SCAN_gap_with_the_coupling_eV": 1.93, "valence_top_at": "zone-boundary point k = (0, 0.5, 0)", "conduction_bottom_at": "zone-boundary point k = (0, 0.5, 0)", "valence_spin_splitting_meV": 0, "valence_spin_splitting_coefficient_α_eV_Å": 0, "conduction_spin_splitting_meV": 0, "conduction_spin_splitting_coefficient_α_eV_Å": 0}, "ground_state": {"method": "r²SCAN+rVV10", "program": "dft", "energy_above_hull_meV_per_atom": 216, "magnetic_order": "none"}, "notes_on_the_results": {"notes": ["Without the coupling, neither edge is a threefold level that lies clear of the other bands, so no split-off energy is given.", "The remaining notes are on the crystal's structure and ground state.", "Its volume ends 6% smaller than in the measured structure from which it began. The calculation leaves out thermal and zero-point expansion.", "In our tests on crystals of molecules, so narrow a gap in r²SCAN+rVV10 was typically 25 to 40% narrower than HSE06's, which may itself be too narrow."]}, "run_times": {"this_property": ["r²SCAN single point, 2 runs (42 atoms): 4 s (30 k-points) and 10 s (120 k-points) on 16 vCPUs.", "r²SCAN single point with band energies, 2 runs (42 atoms, 30 k-points): 5 s (bands at 33 k-points) and 11 s (bands at 112 k-points) on 16 vCPUs (Intel Xeon).", "r²SCAN+SOC single point with band energies (42 atoms, 30 k-points, with a search for the band edges over many further k-points): 12 s on 16 vCPUs (AMD EPYC).", "Together these used 11 vCPU-minutes."]}}